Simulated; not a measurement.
{"material": "amorphous SiO₂/largely crystalline HfO₂ with an oxide layer of 75% B and 25% Ga", "family": "dipole layers between amorphous silica and largely crystalline hafnia", "design": {"dopant": "B", "codopant": "Ga", "share": 25}, "added_cations_1e14_per_cm2": {"B": 5.44, "Ga": 1.81}, "method": "Learned potentials made this structure. NEP89 quenched the two films, and PET-MAD relaxed them, and then, with every mass set to 25 u, melted the middle of the stack at 5000 K, held it at 3200 K for 4.5 ps, cooled it to 1400 K in 9 ps and then to 100 K, and relaxed it. r²SCAN at 500 eV (PAW, Γ point, dipole correction) then relaxed it for up to 12 steps, towards 0.12 eV/Å. Atoms tagged 0 stayed where the potentials put them, and those tagged 2 moved as one body. The undoped stacks' and crystalline oxides' values were calculated beforehand in the DFT code, with the same PAW files. A threshold shift is the vacuum step of a blank, which is the same stack with a layer of HfO₂, less this stack's.", "check_against_measurements": "This method missed its check: for six elements, differences between mean shifts were 0.32 V off, where 0.25 was allowed and predicting no change gives 0.44. That supports a large change's direction, and not its size. The other quantities are unchecked. No measured shift was compared for B. No measured shift was compared for Ga.", "limits": "There is no silicon channel, gate metal or fixed charge, and the layer was put at the interface by hand. The potentials have no explicit long-range electrostatics. PET-MAD's energies favour large dipoles more than r²SCAN's do, so it probably exaggerates differences between layers. The slab's free faces can set its gap. The melt's height is fixed by an assumed volume for each oxide, which the added thickness mostly repeats.", "note": "This is one small glass. Its step scatters from glass to glass by 0.6 to 1.2 V, depending on the layer, so only the mean of many is a prediction. A state's shares are as the DFT code divides it among the atoms, and another division would give other shares.", "zero_of_the_shifts": "The blank only adds HfO₂ to HfO₂, which should shift nothing, yet its vacuum step lies 0.26 ± 0.05 V from that of the stack with no layer, for an unknown cause. So the zero of these shifts is unsure by about that much, and those from the blank were mostly more negative than the measured ones.", "threshold_shift_of_all_cells_V": {"mean": 0.026, "standard_error": 0.08, "cells": 128, "mean_from_the_stack_with_no_layer": 0.29}, "r2SCAN": {"vacuum_step_hafnia_less_silica_eV": -2.058, "slab_gap_eV": 2.303, "highest_filled_state_shares": {"Si": 0.07, "O": 0.93, "Hf": 0.0, "B": 0.0, "Ga": 0.0}, "lowest_empty_state_shares": {"Si": 0.0, "O": 0.37, "Hf": 0.61, "B": 0.02, "Ga": 0.0}, "threshold_shift_V": 0.036, "largest_force_left_eV_per_angstrom": 0.117, "dopants": {"B": {"effective_coordination_number": 2.93, "oxygen_bond_angstrom": 1.369, "share_of_its_oxygens_on_Si": 0.44, "share_of_its_oxygens_on_Hf": 0.5}, "Ga": {"effective_coordination_number": 3.95, "oxygen_bond_angstrom": 1.876, "share_of_its_oxygens_on_Si": 0.56, "share_of_its_oxygens_on_Hf": 0.33}}, "Si_O_Si_bridges": 39, "oxygens_on_one_Si": 18, "O_O_bonds": 0}, "structure_from_the_learned_potentials": {"cell_angstrom": [10.5, 10.5, 29.0], "elements": "Si O Si O Si O Si Si O O O Si O Si O O O Si O O O O Si O Si O O O O Si O O O O O O Si Si Si Si Si O O O O O Si O O O O O O O O O Si O O O Si Si O O O Si O Si O O Si Si O O Hf Hf O O Hf O Hf O O O O Hf Hf O Hf O Hf O O Hf O O O O O Hf O Hf O O O O Hf O O O O Hf O O Hf O O Hf Hf O O Hf O Hf Hf O Hf O O O Hf O O O Hf O O O O O O Hf Hf O O O O O O B Ga O O O O B B B B Ga B O O O", "tags": "01010000111111011111110110011001001011101000011110000010000101001101001012122112212112211222111221112121111122121111221112221212122122122212122211111111111111111111", "positions_angstrom": [[3.743, 9.258, 7.481], [5.397, 3.124, 11.212], [0.996, 9.025, 6.64], [3.05, 0.065, 18.609], [5.669, 6.847, 7.647], [3.729, 0.395, 7.695], [1.188, 6.043, 6.32], [9.689, 3.949, 6.089], [8.508, 8.634, 13.191], [0.984, 3.683, 12.53], [7.009, 4.792, 10.098], [8.685, 1.315, 9.54], [1.753, 7.388, 10.48], [1.219, 3.352, 10.958], [6.398, 7.084, 9.072], [3.8, 5.833, 11.43], [1.143, 0.868, 16.285], [6.457, 7.728, 17.616], [0.377, 4.411, 10.035], [9.197, 0.135, 10.519], [5.214, 4.595, 13.739], [0.611, 1.864, 10.793], [3.985, 4.706, 6.442], [3.744, 7.454, 14.449], [0.319, 2.244, 15.938], [5.349, 4.508, 5.516], [6.988, 3.467, 7.35], [8.238, 2.544, 10.551], [3.505, 8.337, 12.288], [10.188, 5.199, 8.754], [9.614, 4.097, 7.716], [9.718, 9.855, 15.202], [8.946, 6.193, 9.039], [3.477, 3.138, 6.68], [1.687, 6.386, 12.838], [4.702, 2.614, 8.762], [6.809, 4.726, 13.776], [8.351, 7.067, 12.764], [4.19, 2.26, 10.285], [4.295, 1.884, 7.377], [7.043, 3.514, 11.055], [2.595, 9.152, 6.332], [4.532, 5.652, 7.692], [8.241, 4.316, 5.383], [0.747, 9.041, 8.25], [2.87, 3.323, 10.692], [2.747, 7.0, 11.738], [7.764, 7.019, 11.279], [10.428, 0.09, 12.759], [8.18, 1.117, 6.345], [0.695, 7.567, 5.973], [9.844, 1.242, 8.355], [0.072, 10.287, 6.151], [0.232, 5.026, 5.503], [1.297, 9.866, 10.594], [2.716, 5.594, 5.916], [6.854, 4.629, 6.198], [5.634, 1.477, 6.565], [7.288, 1.22, 8.756], [7.496, 3.931, 12.555], [9.772, 1.103, 6.703], [9.885, 9.361, 13.638], [5.046, 8.304, 7.144], [3.22, 8.6, 8.874], [7.394, 6.242, 13.794], [7.544, 6.287, 9.863], [6.85, 6.189, 6.708], [1.744, 8.725, 9.54], [0.929, 5.877, 7.931], [10.278, 2.436, 5.905], [0.185, 0.352, 11.158], [7.044, 1.832, 7.26], [5.229, 6.77, 18.093], [3.045, 3.106, 21.604], [3.121, 3.077, 19.317], [1.796, 6.598, 23.19], [5.899, 4.852, 23.614], [3.078, 3.422, 13.625], [3.843, 7.073, 16.343], [0.65, 4.849, 23.617], [1.797, 3.1, 23.19], [4.681, 1.696, 19.918], [8.294, 3.1, 21.604], [6.922, 0.841, 19.397], [0.107, 3.102, 17.306], [9.708, 8.348, 22.086], [7.046, 3.1, 23.191], [5.023, 10.301, 17.158], [0.603, 9.264, 16.826], [0.652, 8.349, 23.61], [4.459, 8.352, 22.086], [5.573, 10.102, 21.801], [4.286, 4.702, 19.889], [4.852, 3.443, 15.819], [2.484, 9.167, 16.276], [0.652, 1.351, 23.613], [8.293, 6.603, 21.604], [9.612, 1.277, 20.007], [6.179, 3.196, 17.468], [3.267, 0.688, 16.535], [3.092, 4.854, 23.562], [8.363, 6.31, 19.63], [0.322, 6.597, 21.801], [9.121, 5.284, 16.437], [4.394, 8.446, 19.978], [9.192, 8.268, 19.917], [5.113, 10.257, 19.173], [5.879, 8.054, 16.139], [0.324, 3.101, 21.8], [3.043, 10.1, 21.602], [6.754, 8.891, 18.699], [9.709, 4.848, 22.087], [3.442, 2.596, 17.347], [6.935, 4.994, 19.728], [8.593, 10.166, 19.376], [8.985, 10.204, 17.321], [8.343, 1.354, 23.562], [1.795, 10.099, 23.187], [8.309, 3.467, 16.655], [2.569, 6.994, 17.956], [7.91, 6.911, 17.589], [9.709, 1.351, 22.086], [5.901, 1.35, 23.616], [7.045, 6.601, 23.189], [6.597, 3.026, 19.465], [3.094, 8.35, 23.561], [3.673, 6.629, 19.466], [3.093, 1.352, 23.555], [7.415, 10.494, 15.437], [8.34, 4.852, 23.559], [4.459, 4.852, 22.087], [1.566, 1.624, 19.476], [8.344, 8.351, 23.562], [8.293, 10.102, 21.605], [10.442, 3.079, 19.308], [5.573, 3.101, 21.802], [3.044, 6.601, 21.604], [5.902, 8.353, 23.613], [0.768, 9.935, 18.721], [0.32, 10.1, 21.8], [3.965, 5.152, 16.198], [4.461, 1.35, 22.085], [7.047, 10.101, 23.191], [5.572, 6.603, 21.799], [6.949, 3.941, 15.204], [0.547, 8.234, 13.748], [4.79, 9.537, 13.917], [9.242, 2.09, 15.552], [8.426, 3.06, 18.608], [1.763, 0.332, 19.032], [5.737, 9.867, 15.402], [1.592, 4.227, 19.358], [10.087, 7.497, 16.711], [4.524, 1.52, 15.258], [1.125, 3.051, 14.824], [9.126, 6.573, 16.79], [1.733, 3.386, 13.638], [8.59, 10.276, 15.998], [4.03, 8.455, 13.561], [4.035, 4.299, 12.319], [0.526, 6.982, 13.145], [9.697, 4.957, 19.958], [9.83, 6.397, 12.829], [3.936, 0.816, 10.724]]}, "structure_after_r2SCAN": {"cell_angstrom": [10.5, 10.5, 29.0], "elements": "Si O Si O Si O Si Si O O O Si O Si O O O Si O O O O Si O Si O O O O Si O O O O O O Si Si Si Si Si O O O O O Si O O O O O O O O O Si O O O Si Si O O O Si O Si O O Si Si O O Hf Hf O O Hf O Hf O O O O Hf Hf O Hf O Hf O O Hf O O O O O Hf O Hf O O O O Hf O O O O Hf O O Hf O O Hf Hf O O Hf O Hf Hf O Hf O O O Hf O O O Hf O O O O O O Hf Hf O O O O O O B Ga O O O O B B B B Ga B O O O", "tags": "01010000111111011111110110011001001011101000011110000010000101001101001012122112212112211222111221112121111122121111221112221212122122122212122211111111111111111111", "positions_angstrom": [[3.743, 9.258, 7.481], [5.429, 3.157, 11.212], [0.996, 9.025, 6.64], [3.168, 0.402, 18.541], [5.669, 6.847, 7.647], [3.729, 0.395, 7.695], [1.188, 6.043, 6.32], [9.689, 3.949, 6.089], [8.587, 8.752, 13.194], [1.011, 3.787, 12.504], [7.015, 4.873, 10.182], [8.686, 1.342, 9.533], [1.766, 7.443, 10.514], [1.266, 3.422, 10.948], [6.398, 7.084, 9.072], [3.883, 5.961, 11.444], [1.228, 1.133, 16.246], [6.568, 8.061, 17.541], [0.394, 4.448, 10.031], [9.224, 0.204, 10.542], [5.295, 4.679, 13.681], [0.679, 1.934, 10.763], [3.985, 4.706, 6.442], [3.847, 7.706, 14.406], [0.382, 2.496, 15.928], [5.349, 4.508, 5.516], [6.988, 3.467, 7.35], [8.254, 2.602, 10.506], [3.559, 8.491, 12.229], [10.188, 5.199, 8.754], [9.614, 4.097, 7.716], [9.812, 10.035, 15.172], [8.946, 6.193, 9.039], [3.477, 3.138, 6.68], [1.783, 6.508, 12.881], [4.702, 2.614, 8.762], [6.889, 4.835, 13.716], [8.438, 7.197, 12.716], [4.204, 2.29, 10.298], [4.295, 1.884, 7.377], [7.069, 3.548, 11.066], [2.595, 9.152, 6.332], [4.532, 5.652, 7.692], [8.241, 4.316, 5.383], [0.747, 9.041, 8.25], [2.922, 3.422, 10.703], [2.817, 7.116, 11.747], [7.862, 7.165, 11.228], [10.504, 0.21, 12.741], [8.18, 1.117, 6.345], [0.695, 7.567, 5.973], [9.844, 1.242, 8.355], [0.072, 10.287, 6.151], [0.232, 5.026, 5.503], [1.301, 9.914, 10.567], [2.716, 5.594, 5.916], [6.854, 4.629, 6.198], [5.634, 1.477, 6.565], [7.288, 1.22, 8.756], [7.567, 3.944, 12.562], [9.772, 1.103, 6.703], [9.964, 9.489, 13.626], [5.046, 8.304, 7.144], [3.22, 8.6, 8.874], [7.462, 6.35, 13.704], [7.566, 6.343, 9.873], [6.85, 6.189, 6.708], [1.749, 8.755, 9.541], [0.929, 5.877, 7.931], [10.278, 2.436, 5.905], [0.231, 0.436, 11.135], [7.044, 1.832, 7.26], [5.354, 7.106, 18.056], [3.156, 3.452, 21.547], [3.245, 3.407, 19.222], [1.908, 6.944, 23.134], [6.011, 5.198, 23.558], [3.108, 3.624, 13.634], [3.974, 7.357, 16.29], [0.761, 5.195, 23.56], [1.908, 3.446, 23.134], [4.787, 2.032, 19.866], [8.406, 3.445, 21.548], [7.033, 1.17, 19.346], [0.196, 3.366, 17.289], [9.82, 8.694, 22.03], [7.158, 3.446, 23.134], [5.122, 10.567, 17.1], [0.724, 9.522, 16.816], [0.764, 8.695, 23.554], [4.57, 8.698, 22.029], [5.685, 10.448, 21.744], [4.407, 5.025, 19.826], [4.957, 3.694, 15.767], [2.587, 9.45, 16.218], [0.763, 1.696, 23.557], [8.405, 6.949, 21.547], [9.732, 1.608, 19.954], [6.292, 3.5, 17.461], [3.365, 0.954, 16.464], [3.204, 5.2, 23.506], [8.484, 6.653, 19.568], [0.434, 6.943, 21.744], [9.202, 5.554, 16.434], [4.51, 8.789, 19.927], [9.301, 8.61, 19.872], [5.23, 10.586, 19.105], [5.984, 8.355, 16.061], [0.436, 3.446, 21.744], [3.154, 10.446, 21.546], [6.865, 9.22, 18.632], [9.821, 5.194, 22.031], [3.543, 2.888, 17.247], [7.062, 5.343, 19.718], [8.709, 10.506, 19.322], [9.105, 10.481, 17.277], [8.455, 1.7, 23.505], [1.907, 10.445, 23.131], [8.39, 3.734, 16.655], [2.693, 7.303, 17.906], [8.013, 7.24, 17.522], [9.821, 1.697, 22.03], [6.012, 1.696, 23.559], [7.156, 6.947, 23.133], [6.703, 3.376, 19.454], [3.205, 8.696, 23.504], [3.796, 6.966, 19.41], [3.204, 1.698, 23.499], [7.519, 10.717, 15.4], [8.452, 5.198, 23.502], [4.57, 5.198, 22.03], [1.7, 1.957, 19.45], [8.456, 8.697, 23.506], [8.404, 10.448, 21.548], [10.561, 3.418, 19.277], [5.684, 3.447, 21.745], [3.155, 6.947, 21.547], [6.013, 8.699, 23.557], [0.896, 10.264, 18.689], [0.432, 10.445, 21.744], [4.162, 5.443, 16.158], [4.572, 1.696, 22.028], [7.158, 10.447, 23.135], [5.684, 6.948, 21.743], [7.045, 4.157, 15.191], [0.62, 8.359, 13.747], [4.859, 9.781, 13.817], [9.302, 2.311, 15.576], [8.536, 3.407, 18.613], [1.886, 0.668, 18.988], [5.808, 10.186, 15.294], [1.722, 4.556, 19.27], [10.223, 7.743, 16.722], [4.692, 1.728, 15.211], [1.138, 3.35, 14.823], [9.235, 6.848, 16.765], [1.762, 3.59, 13.628], [8.697, 10.509, 15.954], [4.107, 8.684, 13.484], [4.082, 4.385, 12.266], [0.61, 7.108, 13.145], [9.825, 5.309, 19.909], [9.919, 6.53, 12.799], [3.895, 0.876, 10.763]]}, "run_times": ["melt and quench of 2 cells with the learned potential PET-MAD, 64 runs (164 atoms): 2,203 to 5,410 s each on 4 vCPUs (AMD EPYC, Intel Xeon).", "r²SCAN relaxation, 128 runs (164 atoms): 99 to 746 s each on 16 vCPUs (AMD EPYC, Intel Xeon).", "HSE06 single point, 4 runs (164 atoms): 382 to 985 s each on 16 vCPUs (AMD EPYC, Intel Xeon)."]}